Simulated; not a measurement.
{"formula": "Cs3Nb2Cl9", "space_group": "P6_3/mmc", "property": "phonon spectrum", "method": {"name": "harmonic phonons by finite displacements in r²SCAN+rVV10", "program": "The DFT code for the forces and phonopy 4.13 for the interpolation, with our own scripts for the force constants and sums", "known_error": "In our tests of r²SCAN on magnetic insulators, mostly with a U, the highest optical frequency at Γ, without any longitudinal shift, was typically 1% from the measured one and at worst 35% (17 crystals), and the entropy, which lacks the spins' part, up to 22% too low (4)."}, "notes": ["The force constants are from frozen waves at 6 distinct wavevectors, on a superlattice that is at least 14 Å across.", "Its magnetic state has less symmetry than its space group, as has any distortion that comes with it, which can split modes, and where it makes two kinds of one named point, the softer is listed.", "The sums over the modes are given whether or not the crystal survives to each temperature, and leave out anharmonicity, thermal expansion and the spins' part.", "An instability between the calculated wavevectors could be missed, as could a weak one to a uniform strain.", "The Debye temperature is that of a Debye spectrum with the same mean frequency, and can lie far from the usual one, which rests on the sound waves.", "The dispersion's lines are in the reciprocal axes of the conventional cell, and run from Γ up to the wave that doubles the primitive cell. A point with * is interpolated, which is least sure for the lowest branches, and can make a real mode imaginary. The moments make some equivalent directions unlike. Each line is only one of those, and its indices don't say which. Without the LO–TO splitting, its longitudinal modes may be too low at ζ = 0, and any interpolated point is less sure.", "The remaining notes are on the crystal's structure and ground state.", "Without a U, the gap in r²SCAN+rVV10 of a compound with moments on an open d shell can be several times too narrow.", "r²SCAN+rVV10 can choose the wrong magnetic order, or give one to a crystal that really has none."], "caution": "Some of these results are doubtful; see the notes after them.", "structure": {"cell": {"a": 7.352, "c": 17.286}, "sites": [["Cs", "2b", 0, 0, 0.25], ["Cs", "4f", "1/3", "2/3", 0.0753], ["Nb", "4f", "1/3", "2/3", 0.6736], ["Cl", "6h", 0.4959, 0.9918, 0.25], ["Cl", "12k", 0.1747, 0.3494, 0.5943]], "relaxed_in": "r²SCAN+rVV10", "starting_structure": "a calculated one from the Materials Cloud three-dimensional crystals database, as copied in the data set Massive Atomic Diversity"}, "values": {"has_imaginary_modes": false, "highest_frequency_cm-1": 349, "optical_frequencies_at_gamma_cm-1": [25, 25, 36, 36, 45, 49, 49, 52, 52, 53, 53, 54, 58, 61, 62, 65, 65, 67, 67, 68, 68, 69, 69, 72, 72, 73, 76, 92, 96, 99, 99, 101, 101, 140, 140, 141, 141, 141, 141, 141, 142, 142, 142, 149, 153, 161, 161, 163, 163, 164, 164, 164, 164, 165, 170, 203, 203, 203, 203, 211, 212, 219, 220, 262, 262, 264, 264, 289, 295, 295, 295, 295, 301, 301, 311, 311, 315, 315, 321, 348, 349], "frequencies_at_zone_boundary_cm-1": {"A": [15, 15, 15, 15, 28, 28, 44, 44, 44, 44, 52, 52, 52, 52, 56, 56, 61, 61, 67, 67, 69, 69, 69, 69, 70, 70, 70, 70, 79, 79, 94, 94, 100, 100, 100, 100, 140, 140, 140, 140, 141, 141, 142, 142, 142, 142, 151, 151, 162, 162, 162, 162, 164, 164, 164, 164, 171, 171, 203, 203, 203, 203, 212, 212, 220, 220, 263, 263, 263, 263, 295, 295, 298, 298, 298, 298, 314, 314, 314, 314, 321, 321, 348, 348], "M": [29, 34, 40, 41, 43, 44, 45, 45, 47, 50, 50, 52, 55, 56, 57, 58, 62, 64, 65, 66, 67, 70, 70, 70, 71, 72, 72, 74, 85, 86, 98, 98, 100, 101, 101, 104, 137, 138, 139, 139, 141, 142, 142, 143, 146, 146, 147, 148, 160, 160, 161, 162, 162, 162, 164, 165, 165, 166, 203, 204, 206, 206, 209, 210, 214, 215, 262, 264, 271, 276, 280, 285, 285, 289, 294, 300, 301, 311, 314, 315, 328, 331, 336, 341], "L": [33, 33, 38, 38, 45, 45, 46, 46, 48, 48, 49, 49, 57, 57, 58, 58, 65, 65, 65, 65, 66, 66, 70, 70, 73, 73, 73, 73, 85, 85, 97, 97, 101, 101, 103, 103, 137, 137, 139, 139, 141, 141, 144, 144, 146, 146, 146, 146, 160, 160, 161, 161, 162, 162, 164, 164, 166, 166, 203, 203, 206, 206, 210, 210, 215, 215, 263, 263, 273, 273, 284, 284, 286, 286, 297, 297, 307, 307, 313, 313, 331, 331, 338, 338]}, "dispersion_cm-1": {"(ζ, 0, 0)": {"ζ = 0": [0, 0, 0, 25, 25, 36, 36, 45, 49, 49, 52, 52, 53, 53, 54, 58, 61, 62, 65, 65, 67, 67, 68, 68, 69, 69, 72, 72, 73, 76, 92, 96, 99, 99, 101, 101, 140, 140, 141, 141, 141, 141, 141, 142, 142, 142, 149, 153, 161, 161, 163, 163, 164, 164, 164, 164, 165, 170, 203, 203, 203, 203, 211, 212, 219, 220, 262, 262, 264, 264, 289, 295, 295, 295, 295, 301, 301, 311, 311, 315, 315, 321, 348, 348], "ζ = 1/4*": [20, 21, 33, 35, 35, 39, 42, 49, 49, 50, 50, 51, 52, 54, 57, 60, 60, 61, 62, 65, 66, 68, 70, 71, 71, 71, 72, 73, 80, 81, 96, 98, 98, 100, 101, 103, 138, 139, 140, 140, 140, 141, 142, 143, 144, 145, 147, 149, 161, 161, 162, 162, 163, 163, 165, 165, 165, 167, 203, 203, 204, 204, 210, 211, 217, 218, 262, 264, 266, 269, 283, 289, 290, 295, 296, 300, 300, 311, 315, 317, 321, 326, 343, 344], "ζ = 1/2": [29, 34, 40, 41, 43, 44, 45, 45, 47, 50, 50, 52, 55, 56, 57, 58, 62, 64, 65, 66, 67, 70, 70, 70, 71, 72, 72, 74, 85, 86, 98, 98, 100, 101, 101, 104, 137, 138, 139, 139, 141, 142, 142, 143, 146, 146, 147, 148, 160, 160, 161, 162, 162, 162, 164, 165, 165, 166, 203, 204, 206, 206, 209, 210, 214, 215, 262, 264, 271, 276, 280, 285, 285, 289, 294, 300, 301, 311, 314, 315, 328, 331, 336, 341]}, "(ζ, ζ, 0)": {"ζ = 0": [0, 0, 0, 25, 25, 36, 36, 45, 49, 49, 52, 52, 53, 53, 54, 58, 61, 62, 65, 65, 67, 67, 68, 68, 69, 69, 72, 72, 73, 76, 92, 96, 99, 99, 101, 101, 140, 140, 141, 141, 141, 141, 141, 142, 142, 142, 149, 153, 161, 161, 163, 163, 164, 164, 164, 164, 165, 170, 203, 203, 203, 203, 211, 212, 219, 220, 262, 262, 264, 264, 289, 295, 295, 295, 295, 301, 301, 311, 311, 315, 315, 321, 348, 348], "ζ = 1/3*": [40, 41, 41, 42, 42, 45, 45, 48, 48, 51, 52, 52, 52, 55, 55, 57, 60, 62, 66, 66, 68, 68, 71, 71, 73, 74, 78, 78, 82, 82, 99, 99, 101, 101, 101, 104, 137, 139, 139, 139, 140, 141, 141, 143, 146, 146, 149, 149, 160, 161, 161, 162, 162, 162, 164, 164, 164, 165, 204, 204, 206, 206, 209, 209, 214, 214, 267, 267, 268, 270, 282, 282, 284, 284, 299, 299, 300, 315, 317, 326, 326, 330, 335, 335], "ζ = 1/2": [29, 34, 40, 41, 43, 44, 45, 45, 47, 50, 50, 52, 55, 56, 57, 58, 62, 64, 65, 66, 67, 70, 70, 70, 71, 72, 72, 74, 85, 86, 98, 98, 100, 101, 101, 104, 137, 138, 139, 139, 141, 142, 142, 143, 146, 146, 147, 148, 160, 160, 161, 162, 162, 162, 164, 165, 165, 166, 203, 204, 206, 206, 209, 210, 214, 215, 262, 264, 271, 276, 280, 285, 285, 289, 294, 300, 301, 311, 314, 315, 328, 331, 336, 341]}, "(0, 0, ζ)": {"ζ = 0": [0, 0, 0, 25, 25, 36, 36, 45, 49, 49, 52, 52, 53, 53, 54, 58, 61, 62, 65, 65, 67, 67, 68, 68, 69, 69, 72, 72, 73, 76, 92, 96, 99, 99, 101, 101, 140, 140, 141, 141, 141, 141, 141, 142, 142, 142, 149, 153, 161, 161, 163, 163, 164, 164, 164, 164, 165, 170, 203, 203, 203, 203, 211, 212, 219, 220, 262, 262, 264, 264, 289, 295, 295, 295, 295, 301, 301, 311, 311, 315, 315, 321, 348, 348], "ζ = 1/4*": [8, 8, 16, 22, 22, 38, 39, 39, 47, 47, 52, 52, 53, 53, 55, 58, 61, 61, 66, 66, 68, 68, 68, 68, 69, 69, 72, 72, 75, 78, 93, 95, 99, 99, 101, 101, 139, 139, 140, 140, 141, 141, 142, 142, 142, 142, 149, 152, 162, 162, 163, 163, 164, 164, 164, 164, 168, 171, 203, 203, 203, 203, 211, 212, 219, 220, 262, 262, 264, 264, 295, 295, 296, 296, 300, 300, 302, 312, 312, 315, 315, 324, 348, 349], "ζ = 1/2": [15, 15, 15, 15, 28, 28, 44, 44, 44, 44, 52, 52, 52, 52, 56, 56, 61, 61, 67, 67, 69, 69, 69, 69, 70, 70, 70, 70, 79, 79, 94, 94, 100, 100, 100, 100, 140, 140, 140, 140, 141, 141, 142, 142, 142, 142, 151, 151, 162, 162, 162, 162, 164, 164, 164, 164, 171, 171, 203, 203, 203, 203, 212, 212, 220, 220, 263, 263, 263, 263, 295, 295, 298, 298, 298, 298, 314, 314, 314, 314, 321, 321, 348, 348]}}, "density_of_states": {"bin_width_cm-1": 20, "percent_of_modes": [0, 5, 15, 14, 5, 4, 4, 10, 11, 0, 10, 0, 0, 5, 7, 5, 4, 1]}, "mean_frequency_cm-1": 151, "mean_frequency_by_element_cm-1": {"Cs": 57, "Nb": 199, "Cl": 172}, "debye_temperature_of_the_mean_frequency_K": 290, "widest_gap_cm-1": 42, "branch_groups": [{"branches": 30, "range_cm-1": [0, 86], "kinetic_energy_percent": {"Cs": 59, "Cl": 30, "Nb": 11}}, {"branches": 6, "range_cm-1": [92, 104], "kinetic_energy_percent": {"Cl": 96}}, {"branches": 12, "range_cm-1": [137, 153], "kinetic_energy_percent": {"Cl": 93}}, {"branches": 10, "range_cm-1": [159, 171], "kinetic_energy_percent": {"Cl": 80, "Nb": 19}}, {"branches": 8, "range_cm-1": [203, 220], "kinetic_energy_percent": {"Cl": 88, "Nb": 12}}, {"branches": 18, "range_cm-1": [262, 349], "kinetic_energy_percent": {"Cl": 72, "Nb": 28}}], "zero_point_energy_meV_per_atom": 28.1, "vibrational_free_energy_meV_per_atom": {"50 K": 27, "100 K": 21, "200 K": -3, "298 K": -39, "600 K": -190, "1000 K": -450}, "vibrational_entropy_J_per_K_mol_atoms": {"50 K": 6.8, "100 K": 16.1, "200 K": 29.8, "298 K": 39.0, "600 K": 55.9, "1000 K": 68.5}, "isochoric_heat_capacity_J_per_K_mol_atoms": {"50 K": 10.0, "100 K": 16.9, "200 K": 22.1, "298 K": 23.5, "600 K": 24.6, "1000 K": 24.8}, "isochoric_specific_heat_at_298_K_J_per_g_K": 0.365, "mean_on_site_force_constant_N_per_m": {"Cs": 28, "Nb": 281, "Cl": 76}, "rms_displacement_along_one_axis_at_298_K_Å": {"Cs": 0.154, "Nb": 0.115, "Cl": 0.146}, "rms_displacement_along_one_axis_at_0_K_Å": {"Cs": 0.05, "Nb": 0.04, "Cl": 0.062}, "rms_displacement_by_axis_at_298_K_Å": {"Cs": {"c": 0.141, "perpendicular to c": 0.159}, "Nb": {"c": 0.11, "perpendicular to c": 0.117}, "Cl": {"c": 0.136, "perpendicular to c": 0.15}}}, "ground_state": {"method": "r²SCAN+rVV10", "program": "dft", "energy_above_hull_meV_per_atom": 0, "magnetic_order": "antiferromagnetic"}, "notes_on_the_results": {"notes": ["No Born charges could be had, so the LO–TO splitting is left out near Γ, and the top of each band of modes may be too low. So may the highest frequency, and any gap between the bands may be too wide or not be real.", "The zone's boundary is listed only where a wave doubles the cell. The softest mode there has 44% of its kinetic energy on Cs, 35% on Cl and 21% on Nb, and moves the atoms mostly perpendicular to c.", "The forces are those of its calculated antiferromagnetic order at 0 K."]}, "run_times": {"this_property": ["r²SCAN+rVV10 single point, 95 runs (spin-polarised): from 1.7 min (56 atoms, 48 k-points) to 5.8 min (112 atoms, 24 k-points) on 16 vCPUs (AMD EPYC), summing to 6.1 h.", "r²SCAN+rVV10 single point, 15 runs (112 atoms, 24 k-points, spin-polarised): 2.4 to 3.1 min each on 32 vCPUs (AMD EPYC), summing to 42 min.", "PBEsol+U single point, 3 runs (56 atoms, spin-polarised): from 38 s (8 k-points) to 1.7 min (32 k-points) on 16 vCPUs (AMD EPYC), summing to 4.0 min.", "PBEsol+U relaxation (56 atoms, 12 k-points, spin-polarised, 6 steps): 3.5 min on 16 vCPUs (AMD EPYC).", "PBEsol+U single point with band energies, 2 runs (56 atoms, 45 k-points, spin-polarised): 2.8 min (bands at 21 k-points) and 4.9 min (bands at 60 k-points) on 16 vCPUs (AMD EPYC).", "PBEsol+U DFPT permittivity and Born charges with their ground state (56 atoms, 45 k-points, 96-point k-mesh for the field's response in a reduced basis, spin-polarised): 88 min on 32 vCPUs (AMD EPYC).", "PBEsol+U DFPT permittivity and Born charges with their ground state, out of memory (56 atoms, 96 k-points, spin-polarised): 87 s on 32 vCPUs (AMD EPYC).", "phonopy, phonon spectrum and thermal properties from given force constants (28 atoms): 2 s on 4 vCPUs (AMD EPYC).", "phonopy, phonon density of states from given force constants (28 atoms): 2 s on 4 vCPUs (AMD EPYC).", "phonopy, phonon dispersion from given force constants (28 atoms): 1 s on 4 vCPUs (AMD EPYC).", "Together these used 171 vCPU-hours."]}}